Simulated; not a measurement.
{"series": "Core levels of the products of the adsorption of the compounds MF3 on bare cubic TaN(100), distorted", "what_changes": "the central atom M", "about": "These values are gathered from the members' own records, and the series may have further members that aren't given here. A pair of members is compared in the methods that have both. The methods disagree on it if two put it in opposite orders, each by more than any stated margin, and it's otherwise too close to tell if one is within that margin. Signs are counted likewise. A percentage is null where the mean size is within the margin. Agreement between methods doesn't show that they're right.", "quantities": [{"quantity": "F 1s binding energy from the Fermi level, in eV", "methods_and_checks": ["Plane-wave PAW DFT in VASP 6.6.1, as the difference of total energies with and without a core hole, corrected on a surface for the hole's periodic images. Each functional takes the same structure, which r²SCAN+rVV10 in our DFT code relaxed, mostly from a learned potential's proposal. Each element's binding energies are tied to one measured line, so the functionals' agreement on their size shows little, and it's their changes between members that test them. The runs have a frozen core, and on our test molecules r²SCAN's 2p shifts of Al, Si, P and S were on average 6 to 7% larger than all-electron PySCF's, by up to 0.6 eV, and some metals' were off by as large a share or more. A small shift whose initial- and final-state parts nearly cancel can be off by a larger one. A member with unlike atoms of an element gives the sort that its note names. Unless the quantity names an element, that atom can be of another element from one member to the next, as the one that binds comes first. Outside metals each face has its own zero, its vacuum level, so a change of binding energy between faces includes that of their potentials, and spectra wouldn't show it as it stands. Members can differ in their site and coverage, and their own records have the known errors."], "members": [{"member": "NF3", "note": "1s of F, bonded to Ta of the surface; the mean of 2 at 684.14 and 1 at 685.36 in r²SCAN; its own record has a doubt; its sort is unchecked against measurements. Here the slab is probably too thin or too distorted, so Ta's lines may be off by 0.8 eV, which can be most of a shift, and others are less sure.", "r²SCAN": 684.55, "RPBE": 684.5, "PBEsol": 684.51}, {"member": "ClF3", "note": "1s of F, bonded to Ta of the surface; its own record has a doubt; its sort is unchecked against measurements. Here the slab is probably too thin or too distorted, so Ta's lines may be off by 0.8 eV, which can be most of a shift, and others are less sure.", "r²SCAN": 684.25, "RPBE": 684.23, "PBEsol": 684.23}], "agreement": {"margin": 0.1, "all methods": {"on_each_member's_sign": {"agree": 2, "disagree": 0}, "on_each_pair's_order": {"agree": 1, "disagree": 0}}, "RPBE against r²SCAN": {"on_each_member's_sign": {"agree": 2, "disagree": 0}, "on_each_pair's_order": {"agree": 1, "disagree": 0}, "mean_difference": -0.035, "mean_absolute_difference_as_percent_of_the_mean_size": 0.0, "mean_absolute_difference_in_changes_between_members_as_percent_of_their_mean_size": 10.0}, "PBEsol against r²SCAN": {"on_each_member's_sign": {"agree": 2, "disagree": 0}, "on_each_pair's_order": {"agree": 1, "disagree": 0}, "mean_difference": -0.03, "mean_absolute_difference_as_percent_of_the_mean_size": 0.0, "mean_absolute_difference_in_changes_between_members_as_percent_of_their_mean_size": 6.7}}}, {"quantity": "shift of the named atom's line from the free molecule's, in eV", "methods_and_checks": ["Plane-wave PAW DFT in VASP 6.6.1, as the difference of total energies with and without a core hole, corrected on a surface for the hole's periodic images. Each functional takes the same structure, which r²SCAN+rVV10 in our DFT code relaxed, mostly from a learned potential's proposal. Each element's binding energies are tied to one measured line, so the functionals' agreement on their size shows little, and it's their changes between members that test them. The runs have a frozen core, and on our test molecules r²SCAN's 2p shifts of Al, Si, P and S were on average 6 to 7% larger than all-electron PySCF's, by up to 0.6 eV, and some metals' were off by as large a share or more. A small shift whose initial- and final-state parts nearly cancel can be off by a larger one. A member with unlike atoms of an element gives the sort that its note names. Unless the quantity names an element, that atom can be of another element from one member to the next, as the one that binds comes first. Outside metals each face has its own zero, its vacuum level, so a change of binding energy between faces includes that of their potentials, and spectra wouldn't show it as it stands. Members can differ in their site and coverage, and their own records have the known errors."], "members": [{"member": "NF3", "note": "1s of F, bonded to Ta of the surface; the mean of 2 at -7.38 and 1 at -6.15 in r²SCAN; counted from free NF3's F bonded to N; its own record has a doubt; its sort is unchecked against measurements. Here the slab is probably too thin or too distorted, so Ta's lines may be off by 0.8 eV, which can be most of a shift, and others are less sure.", "r²SCAN": -6.97, "RPBE": -6.92, "PBEsol": -6.78}, {"member": "ClF3", "note": "2p3/2 of Cl, bonded to Ta of the surface; counted from free ClF3's Cl bonded to 3 F; its own record has a doubt; its sort is unchecked against measurements. Here the slab is probably too thin or too distorted, so Ta's lines may be off by 0.8 eV, which can be most of a shift, and others are less sure.", "r²SCAN": -11.21, "RPBE": -10.98, "PBEsol": -10.81}], "agreement": {"margin": 0.1, "all methods": {"on_each_member's_sign": {"agree": 2, "disagree": 0}, "on_each_pair's_order": {"agree": 1, "disagree": 0}}, "RPBE against r²SCAN": {"on_each_member's_sign": {"agree": 2, "disagree": 0}, "on_each_pair's_order": {"agree": 1, "disagree": 0}, "mean_difference": 0.14, "mean_absolute_difference_as_percent_of_the_mean_size": 1.5, "mean_absolute_difference_in_changes_between_members_as_percent_of_their_mean_size": 4.2}, "PBEsol against r²SCAN": {"on_each_member's_sign": {"agree": 2, "disagree": 0}, "on_each_pair's_order": {"agree": 1, "disagree": 0}, "mean_difference": 0.295, "mean_absolute_difference_as_percent_of_the_mean_size": 3.2, "mean_absolute_difference_in_changes_between_members_as_percent_of_their_mean_size": 5.0}}}, {"quantity": "shift from the substrate's own line, of a surface atom that the species has changed, in eV", "methods_and_checks": ["Plane-wave PAW DFT in VASP 6.6.1, as the difference of total energies with and without a core hole, corrected on a surface for the hole's periodic images. Each functional takes the same structure, which r²SCAN+rVV10 in our DFT code relaxed, mostly from a learned potential's proposal. Each element's binding energies are tied to one measured line, so the functionals' agreement on their size shows little, and it's their changes between members that test them. The runs have a frozen core, and on our test molecules r²SCAN's 2p shifts of Al, Si, P and S were on average 6 to 7% larger than all-electron PySCF's, by up to 0.6 eV, and some metals' were off by as large a share or more. A small shift whose initial- and final-state parts nearly cancel can be off by a larger one. A member with unlike atoms of an element gives the sort that its note names. Unless the quantity names an element, that atom can be of another element from one member to the next, as the one that binds comes first. Outside metals each face has its own zero, its vacuum level, so a change of binding energy between faces includes that of their potentials, and spectra wouldn't show it as it stands. Members can differ in their site and coverage, and their own records have the known errors."], "members": [{"member": "NF3", "note": "4f7/2 of surface Ta bonded to 3 N, and to N and F of the species; its own record has a doubt; its sort is unchecked against measurements. Here the slab is probably too thin or too distorted, so Ta's lines may be off by 0.8 eV, which can be most of a shift, and others are less sure.", "r²SCAN": 0.98, "RPBE": 0.77, "PBEsol": 0.7}, {"member": "ClF3", "note": "4f7/2 of surface Ta bonded to 5 N, and to F of the species; its own record has a doubt; its sort is unchecked against measurements. Here the slab is probably too thin or too distorted, so Ta's lines may be off by 0.8 eV, which can be most of a shift, and others are less sure.", "r²SCAN": 0.35, "RPBE": 0.26, "PBEsol": 0.24}], "agreement": {"margin": 0.1, "all methods": {"on_each_member's_sign": {"agree": 2, "disagree": 0}, "on_each_pair's_order": {"agree": 1, "disagree": 0}}, "RPBE against r²SCAN": {"on_each_member's_sign": {"agree": 2, "disagree": 0}, "on_each_pair's_order": {"agree": 1, "disagree": 0}, "mean_difference": -0.15, "mean_absolute_difference_as_percent_of_the_mean_size": 22.6, "mean_absolute_difference_in_changes_between_members_as_percent_of_their_mean_size": 19.0}, "PBEsol against r²SCAN": {"on_each_member's_sign": {"agree": 2, "disagree": 0}, "on_each_pair's_order": {"agree": 1, "disagree": 0}, "mean_difference": -0.195, "mean_absolute_difference_as_percent_of_the_mean_size": 29.3, "mean_absolute_difference_in_changes_between_members_as_percent_of_their_mean_size": 27.0}}}]}